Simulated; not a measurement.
{"formula": "NiIrGa", "space_group": "P3m1", "property": "magnetic ground state among collinear orders", "method": {"name": "r²SCAN", "program": "dft", "known_error": "On metals of V to Ni other than oxides and halides in our tests, it told rightly whether a magnet has a net moment or is an antiferromagnet in 82 of 96, made strong magnets' net moments 14% too large on average, and gave moments to 13 of 22 that have no magnetic order. Its competing phases and elements may have used any of our builds. Put on one zero, their energies agreed within 0.13 meV per atom in nine of ten, but about one magnetic run in fifty ended in another state."}, "notes": ["The moments are spins alone, and a site's is that within a sphere whose radius is about 0.4 of its atom's shortest bond.", "A label such as Ni1 counts that element's sites, in the structure's order.", "The values with spin–orbit coupling rest on a further run, with no atom moved and the spins started along c. All the others leave it out.", "Moments that are too large can reverse the polarisation's sign, as they do in iron.", "In our tests r²SCAN made most magnetic metals' net moments too large, a few by over half. A weak moment can be several times too large, and even a large one may not be real."], "caution": "Some of these results are doubtful; see the notes after them.", "values": {"magnetic_order": "ferromagnetic", "kind_of_order_is_decided_in_this_method": true, "net_moment_μB_per_formula_unit": 0.49, "magnetisation_T": 0.15, "site_moments_μB": {"Ni1": 0.62, "Ni2": 0.12, "Ir1": 0.17, "Ir2": 0.16}, "spin_polarisation_at_fermi_level_percent": -55, "with_spin_orbit": {"sizes_of_spin_moments_μB": {"Ni": {"from": 0.1, "to": 0.62}, "Ir": 0.15}, "net_spin_moment_μB_per_formula_unit": 0.48}, "without_it_on_the_same_k_points": {"sizes_of_spin_moments_μB": {"Ni": {"from": 0.1, "to": 0.66}, "Ir": 0.16}, "net_spin_moment_μB_per_formula_unit": 0.5}, "list_of_orders": [{"order": "parallel spins", "energy_meV_per_magnetic_atom": 0}, {"order": "spins opposed in none of the Ni1–Ni1 pairs at 4.15 Å, half at 5.16 Å and none at 7.20 Å", "energy_meV_per_magnetic_atom": 10.5}, {"order": "spins opposed in none of the Ni1–Ni1 pairs at 4.15 Å, all at 5.16 Å and none at 7.20 Å", "energy_meV_per_magnetic_atom": 16.7}, {"order": "spins opposed in 2/3 of the Ni1–Ni1 pairs at 4.15 Å, none at 5.16 Å and 1/3 at 7.20 Å", "energy_meV_per_magnetic_atom": 30}]}, "structure": {"cell": {"a": 4.154, "c": 5.156}, "sites": [["Ni", "1a", 0, 0, 0], ["Ni", "1b", "1/3", "2/3", 0.1757], ["Ir", "1a", 0, 0, 0.4875], ["Ir", "1c", "2/3", "1/3", 0.8162], ["Ga", "1b", "1/3", "2/3", 0.6853], ["Ga", "1c", "2/3", "1/3", 0.298]], "relaxed_in": "r²SCAN", "starting_structure": "a calculated one from the Alexandria database"}, "ground_state": {"method": "r²SCAN", "program": "dft", "energy_above_hull_meV_per_atom": 34}, "notes_on_the_results": {"notes": ["By their coarse meshes of k-points, the list's energies can be several meV off.", "The polarisation is averaged over about 0.1 eV, and is negative since it favours the minority spin.", "Another structure of this formula, one from Alexandria in space group C2/m, lies 16 meV per atom below the crystal.", "This is the lowest state found from eight collinear starts. The list's distances and energies, per magnetic atom, are from rougher runs with fewer k-points, on the structure relaxed from parallel spins. With the two compared states relaxed and with the full k-points, the best other state of short period (spins opposed in none of the pairs at 4.15 Å, all at 5.16 Å and none at 7.20 Å) lies 14.7 meV per magnetic atom higher. An order that turns over less often, as with two layers up and two down, or unevenly, as with one spin in four, lies closer to parallel spins, at +11.4 meV per magnetic atom with the full k-points, but isn't counted as the best other state. The list leaves out further states, from +33 up. The atoms that count as magnetic here are half of the Ni."]}}